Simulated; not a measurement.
{"material": "amorphous Al₇₃Si₂₇ oxide", "family": "amorphous high-κ oxides", "design": {"base": "Al", "second": "Si", "second_percent": 27, "third": null, "third_percent": 0, "fourth": null, "fourth_percent": 0, "nitrogen": 0}, "nominal_atomic_percent": {"Al": 27.7, "O": 62.05, "Si": 10.25}, "method": "One cell of this glass, which learned potentials quenched from the melt and DFT then relaxed. One cell's values scatter about the glass's. Springs kept the hot anions from pairing. So fast a quench leaves more disorder than a real glass has, and the composition may really crystallise or unmix. VASP then calculated the cells in r²SCAN+rVV10 at one k-point, without spin. A cell counts as relaxed if no force is over 0.15 eV/Å. A learned potential proposes how the ions follow a strain or a field, and directions in which it slides are pinned. That can leave one cell's modulus a fifth too high. The moduli are Voigt's averages, an upper bound. Neighbours are counted within 1.32 times the cation's usual distance to its three nearest anions, and their means are over the cations. The mean bond length averages each kind of bond's median. The formation energy is from the elements' crystals and molecules, whose runs had their own cutoff and k-meshes, with no correction. The electrons' responses are plain r²SCAN's. The spectrum is of independent electrons on a finer mesh, with the empty bands raised by HSE06's shift. Tauc's line is fitted where α is 30,000 to 200,000 per cm, and no gap is given where it ends well below the cells' lowest transitions. The index is at 633 nm, from ε∞ in a finite field, with that spectrum's dispersion.", "check_against_measurements": {"summary": "Against measurements on dense films and bulk glasses of oxides and oxynitrides, this method's mean error, and its root-mean-square error in a change, were: density 1% low and 5% (45 cases); Young's modulus 18% low and 21% (29 cases); index 1% high and 3% (34 cases); dielectric constant κ 3% low and 37% (76 cases); Tauc gap 13% low and 23% (31 cases, and 1 with no value). Over amorphous materials of all sorts, they were 1% high and 2% for 50 bond lengths, and 1% high and 13% for 53 coordination numbers. No formation energy or thermal conductivity was compared.", "properties": {"density": {"bar": "met", "least_change_taken_as_resolved": "12%"}, "Young's modulus": {"bar": "missed, with an error in a change of 21% (23% among films), against a bar of 11% and 64% for predicting no change", "least_change_taken_as_resolved": "26%"}, "refractive index": {"bar": "missed, with an error in a change of 4.1% among films, against a bar of 3.5% and 19% for predicting no change", "least_change_taken_as_resolved": "7%"}, "dielectric constant κ": {"bar": "missed, with an error in a change of 37% (45% among films), against a bar of 15% and 90% for predicting no change", "least_change_taken_as_resolved": "57%"}, "Tauc gap": {"bar": "missed, with an error in a change of 23%, against a bar of 9% and 39% for predicting no change", "least_change_taken_as_resolved": "26%"}, "mean bond length": {"bar": "missed, with an error in a change of 2.7% among films, against a bar of 2% and 22% for predicting no change", "least_change_taken_as_resolved": "4%"}, "mean coordination number": {"bar": "missed, with an error in a change of 13% (15% among films), against a bar of 10% and 69% for predicting no change", "least_change_taken_as_resolved": "17%"}}}, "atoms_in_the_cell": {"Al": 28, "O": 64, "Si": 11}, "density_g_per_cm3": 2.772, "youngs_modulus_gpa": 120.415, "mean_coordination": 4.282, "mean_bond_length_angstrom": 1.758, "formation_energy_ev_per_atom": -3.128, "bulk_modulus_gpa": 88.951, "shear_modulus_gpa": 47.245, "failures": [], "structure_from_the_learned_potential": {"cubic_cell_side_angstrom": 10.788, "positions_angstrom": {"Al": [[1.549, 6.482, 7.972], [9.223, 4.894, 1.231], [7.712, 8.625, 5.185], [1.569, 9.422, 3.373], [4.775, 1.822, 6.206], [2.04, 1.255, 7.283], [1.299, 3.051, 4.576], [10.648, 0.451, 5.823], [4.959, 9.54, 6.521], [8.248, 1.977, 1.83], [4.255, 0.125, 9.266], [4.428, 4.326, 4.485], [6.17, 4.533, 2.186], [10.283, 7.96, 1.5], [0.537, 2.593, 1.432], [8.08, 2.246, 7.224], [5.186, 3.237, 9.843], [7.047, 5.369, 10.461], [5.465, 7.824, 0.826], [1.825, 10.228, 0.733], [1.25, 5.592, 0.555], [1.528, 9.402, 8.265], [7.362, 0.42, 5.486], [0.423, 0.739, 9.759], [1.969, 3.497, 9.444], [9.838, 6.583, 9.785], [7.98, 8.43, 9.839], [2.907, 4.326, 6.713]], "O": [[6.807, 7.237, 10.519], [10.22, 5.881, 6.969], [4.17, 7.863, 10.47], [8.991, 1.04, 6.187], [3.595, 10.587, 0.16], [2.656, 7.935, 8.401], [4.683, 4.672, 6.487], [8.426, 10.072, 4.524], [6.685, 9.65, 6.19], [9.578, 0.477, 9.95], [4.221, 0.212, 6.045], [5.131, 1.577, 9.307], [10.535, 6.125, 1.437], [6.503, 0.612, 3.981], [4.31, 4.284, 2.618], [6.031, 4.091, 0.39], [0.637, 10.587, 7.25], [9.562, 3.187, 1.498], [8.739, 3.772, 6.894], [6.227, 4.617, 8.799], [6.862, 5.992, 6.494], [8.797, 7.411, 8.512], [7.438, 1.23, 0.538], [4.947, 6.718, 8.162], [9.168, 8.166, 5.967], [2.835, 10.274, 2.438], [7.013, 7.38, 4.271], [9.31, 8.794, 2.614], [4.781, 1.201, 2.133], [4.868, 2.557, 4.52], [1.015, 1.073, 0.65], [1.174, 1.65, 5.704], [7.373, 9.996, 9.619], [0.162, 10.321, 4.167], [5.181, 6.44, 1.846], [5.352, 9.331, 1.705], [2.509, 6.127, 1.569], [9.292, 0.813, 2.594], [1.206, 2.018, 8.784], [1.099, 9.856, 9.922], [4.24, 8.126, 5.834], [3.692, 6.219, 4.044], [8.849, 5.218, 10.25], [2.739, 3.97, 4.996], [1.04, 3.873, 0.198], [0.79, 6.33, 9.754], [2.819, 10.757, 8.27], [0.962, 8.929, 1.728], [1.984, 8.184, 4.457], [3.348, 2.533, 7.079], [6.551, 1.769, 6.432], [2.401, 6.27, 6.338], [9.458, 8.029, 10.757], [8.693, 5.383, 4.788], [7.653, 5.382, 1.692], [6.828, 2.819, 2.658], [0.427, 7.97, 7.709], [0.049, 4.045, 5.2], [4.892, 9.353, 8.39], [1.257, 2.709, 2.931], [7.798, 1.879, 8.843], [1.857, 4.685, 8.095], [6.143, 4.919, 4.105], [3.567, 3.766, 9.928]], "Si": [[5.708, 1.785, 3.326], [4.297, 10.526, 1.679], [9.777, 7.434, 7.178], [7.169, 5.914, 4.87], [9.621, 4.687, 5.943], [4.208, 7.932, 8.895], [7.994, 0.708, 9.914], [3.799, 5.83, 2.42], [3.06, 7.26, 5.203], [5.713, 5.471, 7.494], [9.472, 10.209, 3.324]]}}, "structure_relaxed_by_dft": {"cubic_cell_side_angstrom": 10.775, "positions_angstrom": {"Al": [[1.544, 6.471, 7.961], [9.213, 4.89, 1.226], [7.695, 8.62, 5.175], [1.568, 9.411, 3.371], [4.761, 1.821, 6.204], [2.037, 1.249, 7.274], [1.303, 3.042, 4.572], [10.632, 0.45, 5.814], [4.948, 9.53, 6.516], [8.24, 1.981, 1.834], [4.25, 0.124, 9.254], [4.424, 4.325, 4.485], [6.16, 4.527, 2.18], [10.266, 7.955, 1.494], [0.539, 2.593, 1.418], [8.065, 2.251, 7.223], [5.187, 3.238, 9.821], [7.04, 5.357, 10.454], [5.472, 7.814, 0.828], [1.824, 10.211, 0.731], [1.254, 5.592, 0.547], [1.527, 9.385, 8.253], [7.355, 0.425, 5.489], [0.42, 0.73, 9.748], [1.967, 3.488, 9.426], [9.826, 6.576, 9.77], [7.966, 8.418, 9.818], [2.9, 4.32, 6.704]], "O": [[6.801, 7.221, 10.497], [10.212, 5.872, 6.959], [4.168, 7.845, 10.467], [8.98, 1.052, 6.187], [3.592, 10.573, 0.157], [2.653, 7.92, 8.393], [4.68, 4.664, 6.472], [8.424, 10.068, 4.532], [6.675, 9.641, 6.189], [9.562, 0.461, 9.948], [4.207, 0.213, 6.028], [5.128, 1.575, 9.295], [10.521, 6.125, 1.427], [6.496, 0.61, 3.984], [4.308, 4.277, 2.616], [6.02, 4.08, 0.389], [0.629, 10.566, 7.237], [9.553, 3.182, 1.481], [8.704, 3.782, 6.88], [6.226, 4.6, 8.781], [6.86, 5.996, 6.484], [8.784, 7.406, 8.496], [7.421, 1.221, 0.553], [4.949, 6.705, 8.159], [9.149, 8.14, 5.942], [2.84, 10.249, 2.439], [6.99, 7.381, 4.257], [9.289, 8.782, 2.611], [4.765, 1.209, 2.138], [4.868, 2.558, 4.524], [1.017, 1.07, 0.648], [1.177, 1.64, 5.694], [7.348, 9.985, 9.609], [0.166, 10.308, 4.16], [5.183, 6.429, 1.843], [5.364, 9.327, 1.699], [2.503, 6.124, 1.573], [9.281, 0.823, 2.602], [1.201, 2.011, 8.774], [1.098, 9.835, 9.912], [4.243, 8.115, 5.83], [3.696, 6.21, 4.044], [8.841, 5.209, 10.235], [2.734, 3.965, 4.986], [1.046, 3.871, 0.192], [0.791, 6.328, 9.738], [2.815, 10.739, 8.258], [0.961, 8.919, 1.727], [1.979, 8.174, 4.456], [3.338, 2.531, 7.077], [6.536, 1.764, 6.44], [2.402, 6.257, 6.333], [9.44, 8.022, 10.741], [8.69, 5.384, 4.772], [7.644, 5.374, 1.686], [6.822, 2.817, 2.659], [0.429, 7.963, 7.693], [0.05, 4.022, 5.209], [4.886, 9.341, 8.381], [1.241, 2.716, 2.925], [7.795, 1.888, 8.847], [1.848, 4.676, 8.083], [6.14, 4.908, 4.103], [3.568, 3.775, 9.9]], "Si": [[5.702, 1.786, 3.328], [4.297, 10.517, 1.675], [9.765, 7.425, 7.162], [7.162, 5.913, 4.857], [9.608, 4.683, 5.935], [4.205, 7.917, 8.889], [7.977, 0.706, 9.911], [3.798, 5.823, 2.419], [3.059, 7.25, 5.201], [5.712, 5.462, 7.482], [9.458, 10.199, 3.322]]}}, "run_times": ["melt and quench on the learned potential PET-MAD-S 1.6 (with VASP's single points, to correct its pressure), 6 runs (100 to 103 atoms): 4,038 to 7,303 s each on 4 vCPUs (AMD EPYC, Intel Xeon).", "r²SCAN+rVV10 relaxation in VASP, 6 runs (100 to 103 atoms): 165 to 391 s each on 16 vCPUs (AMD EPYC, Intel Xeon).", "r²SCAN response to a field in VASP, 4 runs (100 to 103 atoms): 762 to 1,053 s each on 16 vCPUs (AMD EPYC).", "r²SCAN response to a field in VASP (again, by damped steps, as the Born charges had missed their sum rule) (100 atoms): 676 s on 16 vCPUs (Intel Xeon).", "r²SCAN+rVV10 force constants in VASP, 4 runs (100 to 103 atoms): 346 to 678 s each on 16 vCPUs (AMD EPYC, Intel Xeon).", "r²SCAN+rVV10 elastic constants in VASP, 6 runs (100 to 103 atoms): 517 to 899 s each on 16 vCPUs (AMD EPYC, Intel Xeon).", "HSE06 levels in VASP, 4 runs (100 to 103 atoms): 101 to 207 s each on 16 vCPUs (AMD EPYC, Intel Xeon).", "r²SCAN optical spectrum in VASP, 4 runs (100 to 103 atoms): 263 to 502 s each on 16 vCPUs (AMD EPYC, Intel Xeon)."]}